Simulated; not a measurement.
{"material": "amorphous Ta₀.₇La₀.₃O₂.₂ on GaN", "family": "amorphous insulators on GaN and silicon carbide", "design": {"channel": "GaN", "host": "Ta", "guest": "La", "share": 0.3, "nitrogen": 0}, "what": "one periodic stack of amorphous Ta₀.₇La₀.₃O₂.₂ and GaN(0001), with two interfaces", "formula": "Ga120La9Ta21H18N120O75", "method": "Quenched from the melt with the learned potential PET-MAD, and partly relaxed in r²SCAN with the channel's inner planes held. The barriers use this stack's line-up, HSE06 edges for the channel, and dielectric-dependent PBE0 edges for the vibrating glass. The channel is two mirrored halves, whose backs are capped with hydrogen and face each other across a gap.", "check_against_measurements": {"summary": "Barriers for holes were compared with 18 photoemission values from three groups, mostly of simple oxides on GaN. A change of insulator within one group's values was 0.63 eV off, against 1.03 eV for predicting no change, but among the metal oxides alone it was hardly better than predicting no change. Barriers for electrons failed the same check (1.6 eV off, no better than no change), and oxynitrides, the interface's own dipole and the other properties are unchecked.", "properties": {"barrier for holes": {"bar": "missed, with an error in a change of 0.63 eV, where 0.5 was allowed and predicting no change gives 1.03", "least_change_taken_as_resolved": "0.65 eV"}}, "failed": {"barrier for electrons": "an error in a change of 1.63 eV, against a bar of 0.50 and 1.60 for predicting no change"}}, "known_limit": "Against 12 measured cases on GaN and SiC, ten of this method's conduction edges were within about 0.8 eV, as often high as low. MgO's was about 3 eV too low, and that of an oxide of Al and Ti 1.5 eV too high. So a change in the barrier for electrons between insulators was no better than predicting none.", "caveats": ["By our own rule, a cell is partly crystallised if its cations' strongest Bragg peak is over half a perfect crystal's. Glassy ones have 0.15 to 0.4 of it, and some lie between.", "The hybrid's gaps of these glasses can miss those of real films by about 2 eV either way. Silica's is 9.9 eV against a measured 8.9 (Afanas'ev and Stesmans, 2000), and MgO's barriers on GaN are 2.3 eV for holes and 0.1 for electrons, against a measured 1.2 and 2.8 (Supardan and colleagues, 2019)."], "against_photoemission": "This very pair wasn't compared. In the check's Ta₂O₅ on GaN, the insulator's conduction edge over the channel's valence edge is 0.78 eV above one group's measured value, and the barrier for holes is 0.44 eV above one group's measured value. This design may miss by another amount.", "quench_ps": 14.1, "partly_crystallised": false, "strongest_bragg_peak_of_the_cations": 0.486, "barriers_ev": {"electrons": 1.33, "holes": 1.242}, "r2scan_gap_at_one_k_point_ev": 2.206, "largest_force_left_ev_angstrom": 0.128, "structure_from_learned_potential": {"lattice_angstrom": [[9.567, 5.524, 0.0], [-9.567, 5.524, 0.0], [0.0, 0.0, 44.739]], "sites_fractional": [["Ga", 0.0047, 0.5014, 0.6267], ["Ga", 0.1636, 0.8333, 0.6245], ["Ga", 0.0005, 0.9996, 0.6265], ["Ga", 0.1707, 0.3331, 0.626], ["Ga", 0.3353, 0.6638, 0.6273], ["Ga", 0.3342, 0.1643, 0.6249], ["Ga", 0.5002, 0.4998, 0.6282], ["Ga", 0.6644, 0.8342, 0.6292], ["Ga", 0.496, 0.9966, 0.6274], ["Ga", 0.6744, 0.338, 0.63], ["Ga", 0.8337, 0.6667, 0.6268], ["Ga", 0.8272, 0.1636, 0.6281], ["N", 0.1689, 0.6677, 0.6124], ["N", 0.3334, 0.9983, 0.6121], ["N", 0.1662, 0.164, 0.6119], ["N", 0.3353, 0.4982, 0.6121], ["N", 0.5006, 0.8335, 0.6128], ["N", 0.506, 0.3346, 0.6139], ["N", 0.6655, 0.6679, 0.6145], ["N", 0.8325, 0.9997, 0.6139], ["N", 0.6635, 0.1669, 0.6141], ["N", 0.8366, 0.5015, 0.613], ["N", 0.9972, 0.8336, 0.6115], ["N", 0.9986, 0.3289, 0.614], ["Ga", 0.1672, 0.6665, 0.569], ["Ga", 0.3339, 0.9997, 0.5686], ["Ga", 0.1662, 0.166, 0.5686], ["Ga", 0.334, 0.5001, 0.5689], ["Ga", 0.5002, 0.8333, 0.5694], ["Ga", 0.502, 0.3343, 0.5698], ["Ga", 0.6662, 0.6672, 0.5699], ["Ga", 0.8328, 0.9997, 0.5697], ["Ga", 0.6661, 0.1671, 0.5698], ["Ga", 0.8335, 0.4999, 0.5694], ["Ga", 0.9993, 0.8334, 0.5684], ["Ga", 0.9996, 0.3324, 0.5696], ["N", 0.0, 0.5, 0.5548], ["N", 0.1667, 0.8333, 0.5548], ["N", 0.0, 0.0, 0.5548], ["N", 0.1667, 0.3333, 0.5548], ["N", 0.3333, 0.6667, 0.5548], ["N", 0.3333, 0.1667, 0.5548], ["N", 0.5, 0.5, 0.5548], ["N", 0.6667, 0.8333, 0.5548], ["N", 0.5, 0.0, 0.5548], ["N", 0.6667, 0.3333, 0.5548], ["N", 0.8333, 0.6667, 0.5548], ["N", 0.8333, 0.1667, 0.5548], ["Ga", 0.0, 0.5, 0.511], ["Ga", 0.1667, 0.8333, 0.511], ["Ga", 0.0, 0.0, 0.511], ["Ga", 0.1667, 0.3333, 0.511], ["Ga", 0.3333, 0.6667, 0.511], ["Ga", 0.3333, 0.1667, 0.511], ["Ga", 0.5, 0.5, 0.511], ["Ga", 0.6667, 0.8333, 0.511], ["Ga", 0.5, 0.0, 0.511], ["Ga", 0.6667, 0.3333, 0.511], ["Ga", 0.8333, 0.6667, 0.511], ["Ga", 0.8333, 0.1667, 0.511], ["N", 0.1667, 0.6667, 0.4967], ["N", 0.3333, 1.0, 0.4967], ["N", 0.1667, 0.1667, 0.4967], ["N", 0.3333, 0.5, 0.4967], ["N", 0.5, 0.8333, 0.4967], ["N", 0.5, 0.3333, 0.4967], ["N", 0.6667, 0.6667, 0.4967], ["N", 0.8333, 1.0, 0.4967], ["N", 0.6667, 0.1667, 0.4967], ["N", 0.8333, 0.5, 0.4967], ["N", 0.0, 0.8333, 0.4967], ["N", 1.0, 0.3333, 0.4967], ["Ga", 0.1667, 0.6667, 0.453], ["Ga", 0.3333, 1.0, 0.453], ["Ga", 0.1667, 0.1667, 0.453], ["Ga", 0.3333, 0.5, 0.453], ["Ga", 0.5, 0.8333, 0.453], ["Ga", 0.5, 0.3333, 0.453], ["Ga", 0.6667, 0.6667, 0.453], ["Ga", 0.8333, 1.0, 0.453], ["Ga", 0.6667, 0.1667, 0.453], ["Ga", 0.8333, 0.5, 0.453], ["Ga", 0.0, 0.8333, 0.453], ["Ga", 1.0, 0.3333, 0.453], ["N", 0.0, 0.5, 0.4387], ["N", 0.1667, 0.8333, 0.4387], ["N", 0.0, 0.0, 0.4387], ["N", 0.1667, 0.3333, 0.4387], ["N", 0.3333, 0.6667, 0.4387], ["N", 0.3333, 0.1667, 0.4387], ["N", 0.5, 0.5, 0.4387], ["N", 0.6667, 0.8333, 0.4387], ["N", 0.5, 0.0, 0.4387], ["N", 0.6667, 0.3333, 0.4387], ["N", 0.8333, 0.6667, 0.4387], ["N", 0.8333, 0.1667, 0.4387], ["Ga", 0.0, 0.5, 0.3949], ["Ga", 0.1667, 0.8333, 0.3949], ["Ga", 0.0, 0.0, 0.3949], ["Ga", 0.1667, 0.3333, 0.3949], ["Ga", 0.3333, 0.6667, 0.3949], ["Ga", 0.3333, 0.1667, 0.3949], ["Ga", 0.5, 0.5, 0.3949], ["Ga", 0.6667, 0.8333, 0.3949], ["Ga", 0.5, 0.0, 0.3949], ["Ga", 0.6667, 0.3333, 0.3949], ["Ga", 0.8333, 0.6667, 0.3949], ["Ga", 0.8333, 0.1667, 0.3949], ["N", 0.1667, 0.6667, 0.3806], ["N", 0.3333, 1.0, 0.3806], ["N", 0.1667, 0.1667, 0.3806], ["N", 0.3333, 0.5, 0.3806], ["N", 0.5, 0.8333, 0.3806], ["N", 0.5, 0.3333, 0.3806], ["N", 0.6667, 0.6667, 0.3806], ["N", 0.8333, 1.0, 0.3806], ["N", 0.6667, 0.1667, 0.3806], ["N", 0.8333, 0.5, 0.3806], ["N", 0.0, 0.8333, 0.3806], ["N", 1.0, 0.3333, 0.3806], ["H", 0.3333, 1.0, 0.3578], ["H", 0.1667, 0.1667, 0.3578], ["H", 0.3333, 0.5, 0.3578], ["H", 0.5, 0.8333, 0.3578], ["H", 0.6667, 0.6667, 0.3578], ["H", 0.6667, 0.1667, 0.3578], ["H", 0.8333, 0.5, 0.3578], ["H", 0.0, 0.8333, 0.3578], ["H", 1.0, 0.3333, 0.3578], ["Ga", 0.9944, 0.5023, 0.9995], ["Ga", 0.1655, 0.8382, 0.0008], ["Ga", 0.9957, 0.0017, 0.0014], ["Ga", 0.1639, 0.3353, 0.0007], ["Ga", 0.3268, 0.6697, 0.9996], ["Ga", 0.3321, 0.1695, 0.0022], ["Ga", 0.4966, 0.5054, 0.9989], ["Ga", 0.6601, 0.8308, 0.0038], ["Ga", 0.4965, 0.9998, 0.9995], ["Ga", 0.6624, 0.3369, 0.0011], ["Ga", 0.8266, 0.6667, 0.002], ["Ga", 0.8264, 0.1634, 0.9983], ["N", 0.1597, 0.6678, 0.0144], ["N", 0.3339, 0.0036, 0.0149], ["N", 0.1634, 0.1683, 0.0155], ["N", 0.3293, 0.5038, 0.0138], ["N", 0.4932, 0.8334, 0.0152], ["N", 0.4968, 0.3389, 0.0143], ["N", 0.6618, 0.6657, 0.0161], ["N", 0.829, 0.0005, 0.0149], ["N", 0.6627, 0.1683, 0.0134], ["N", 0.8301, 0.5016, 0.0153], ["N", 0.9963, 0.8343, 0.014], ["N", 0.9933, 0.3326, 0.0125], ["Ga", 0.1658, 0.6665, 0.0579], ["Ga", 0.3341, 0.0005, 0.0583], ["Ga", 0.1665, 0.1671, 0.0586], ["Ga", 0.3335, 0.5009, 0.0576], ["Ga", 0.4983, 0.8331, 0.0584], ["Ga", 0.5, 0.3348, 0.058], ["Ga", 0.6658, 0.6658, 0.0589], ["Ga", 0.8333, 0.0008, 0.0584], ["Ga", 0.6662, 0.1666, 0.0575], ["Ga", 0.8334, 0.5002, 0.0584], ["Ga", 0.9998, 0.8335, 0.0581], ["Ga", 0.9988, 0.3331, 0.0573], ["N", 0.0, 0.5, 0.0724], ["N", 0.1667, 0.8333, 0.0724], ["N", 0.0, 0.0, 0.0724], ["N", 0.1667, 0.3333, 0.0724], ["N", 0.3333, 0.6667, 0.0724], ["N", 0.3333, 0.1667, 0.0724], ["N", 0.5, 0.5, 0.0724], ["N", 0.6667, 0.8333, 0.0724], ["N", 0.5, 0.0, 0.0724], ["N", 0.6667, 0.3333, 0.0724], ["N", 0.8333, 0.6667, 0.0724], ["N", 0.8333, 0.1667, 0.0724], ["Ga", 0.0, 0.5, 0.1161], ["Ga", 0.1667, 0.8333, 0.1161], ["Ga", 0.0, 0.0, 0.1161], ["Ga", 0.1667, 0.3333, 0.1161], ["Ga", 0.3333, 0.6667, 0.1161], ["Ga", 0.3333, 0.1667, 0.1161], ["Ga", 0.5, 0.5, 0.1161], ["Ga", 0.6667, 0.8333, 0.1161], ["Ga", 0.5, 0.0, 0.1161], ["Ga", 0.6667, 0.3333, 0.1161], ["Ga", 0.8333, 0.6667, 0.1161], ["Ga", 0.8333, 0.1667, 0.1161], ["N", 0.1667, 0.6667, 0.1304], ["N", 0.3333, 1.0, 0.1304], ["N", 0.1667, 0.1667, 0.1304], ["N", 0.3333, 0.5, 0.1304], ["N", 0.5, 0.8333, 0.1304], ["N", 0.5, 0.3333, 0.1304], ["N", 0.6667, 0.6667, 0.1304], ["N", 0.8333, 1.0, 0.1304], ["N", 0.6667, 0.1667, 0.1304], ["N", 0.8333, 0.5, 0.1304], ["N", 0.0, 0.8333, 0.1304], ["N", 1.0, 0.3333, 0.1304], ["Ga", 0.1667, 0.6667, 0.1742], ["Ga", 0.3333, 1.0, 0.1742], ["Ga", 0.1667, 0.1667, 0.1742], ["Ga", 0.3333, 0.5, 0.1742], ["Ga", 0.5, 0.8333, 0.1742], ["Ga", 0.5, 0.3333, 0.1742], ["Ga", 0.6667, 0.6667, 0.1742], ["Ga", 0.8333, 1.0, 0.1742], ["Ga", 0.6667, 0.1667, 0.1742], ["Ga", 0.8333, 0.5, 0.1742], ["Ga", 0.0, 0.8333, 0.1742], ["Ga", 1.0, 0.3333, 0.1742], ["N", 0.0, 0.5, 0.1885], ["N", 0.1667, 0.8333, 0.1885], ["N", 0.0, 0.0, 0.1885], ["N", 0.1667, 0.3333, 0.1885], ["N", 0.3333, 0.6667, 0.1885], ["N", 0.3333, 0.1667, 0.1885], ["N", 0.5, 0.5, 0.1885], ["N", 0.6667, 0.8333, 0.1885], ["N", 0.5, 0.0, 0.1885], ["N", 0.6667, 0.3333, 0.1885], ["N", 0.8333, 0.6667, 0.1885], ["N", 0.8333, 0.1667, 0.1885], ["Ga", 0.0, 0.5, 0.2322], ["Ga", 0.1667, 0.8333, 0.2322], ["Ga", 0.0, 0.0, 0.2322], ["Ga", 0.1667, 0.3333, 0.2322], ["Ga", 0.3333, 0.6667, 0.2322], ["Ga", 0.3333, 0.1667, 0.2322], ["Ga", 0.5, 0.5, 0.2322], ["Ga", 0.6667, 0.8333, 0.2322], ["Ga", 0.5, 0.0, 0.2322], ["Ga", 0.6667, 0.3333, 0.2322], ["Ga", 0.8333, 0.6667, 0.2322], ["Ga", 0.8333, 0.1667, 0.2322], ["N", 0.1667, 0.6667, 0.2465], ["N", 0.3333, 1.0, 0.2465], ["N", 0.1667, 0.1667, 0.2465], ["N", 0.3333, 0.5, 0.2465], ["N", 0.5, 0.8333, 0.2465], ["N", 0.5, 0.3333, 0.2465], ["N", 0.6667, 0.6667, 0.2465], ["N", 0.8333, 1.0, 0.2465], ["N", 0.6667, 0.1667, 0.2465], ["N", 0.8333, 0.5, 0.2465], ["N", 0.0, 0.8333, 0.2465], ["N", 1.0, 0.3333, 0.2465], ["H", 0.3333, 1.0, 0.2693], ["H", 0.1667, 0.1667, 0.2693], ["H", 0.3333, 0.5, 0.2693], ["H", 0.5, 0.8333, 0.2693], ["H", 0.6667, 0.6667, 0.2693], ["H", 0.6667, 0.1667, 0.2693], ["H", 0.8333, 0.5, 0.2693], ["H", 0.0, 0.8333, 0.2693], ["H", 1.0, 0.3333, 0.2693], ["O", 0.9707, 0.5043, 0.7836], ["Ta", 0.5993, 0.2782, 0.7421], ["Ta", 0.6494, 0.9615, 0.9354], ["O", 0.9161, 0.5127, 0.8519], ["La", 0.9399, 0.2506, 0.7738], ["La", 0.3055, 0.5311, 0.9203], ["O", 0.199, 0.874, 0.9603], ["La", 0.2363, 0.1175, 0.7547], ["O", 0.0614, 0.4438, 0.891], ["O", 0.5121, 0.9624, 0.7861], ["O", 0.4427, 0.2797, 0.8808], ["Ta", 0.6351, 0.9926, 0.6928], ["O", 0.1535, 0.0575, 0.9057], ["O", 0.5755, 0.8036, 0.8565], ["O", 0.7658, 0.3862, 0.903], ["O", 0.9974, 0.9883, 0.6692], ["O", 0.3525, 0.872, 0.8388], ["O", 0.6443, 0.0398, 0.8979], ["O", 0.3363, 0.6551, 0.6672], ["O", 0.9983, 0.65, 0.7098], ["Ta", 0.7468, 0.9325, 0.8358], ["O", 0.3237, 0.18, 0.9609], ["O", 0.7894, 0.6329, 0.9075], ["O", 0.19, 0.3145, 0.6667], ["O", 0.7381, 0.5352, 0.8113], ["O", 0.7284, 0.3661, 0.6706], ["O", 0.4859, 0.4751, 0.6698], ["O", 0.5049, 0.5424, 0.9582], ["O", 0.5604, 0.4576, 0.7627], ["La", 0.8272, 0.249, 0.8735], ["O", 0.1321, 0.9194, 0.7242], ["O", 0.4478, 0.2656, 0.7196], ["La", 0.948, 0.8735, 0.8835], ["O", 0.6233, 0.0418, 0.8401], ["O", 0.6681, 0.3655, 0.9603], ["O", 0.9401, 0.3458, 0.7208], ["O", 0.3916, 0.1171, 0.8286], ["O", 0.1465, 0.0453, 0.8491], ["Ta", 0.2611, 0.2157, 0.8732], ["O", 0.8533, 0.6844, 0.6677], ["Ta", 0.6617, 0.6779, 0.9329], ["O", 0.6588, 0.2936, 0.8382], ["O", 0.8279, 0.7545, 0.7774], ["O", 0.797, 0.1434, 0.6704], ["O", 0.3132, 0.6822, 0.8757], ["O", 0.4602, 0.1662, 0.7739], ["O", 0.1738, 0.3296, 0.9595], ["O", 0.7535, 0.8658, 0.9151], ["O", 0.214, 0.2976, 0.906], ["O", 0.8636, 0.8246, 0.7217], ["Ta", 0.4395, 0.8018, 0.7633], ["O", 0.469, 0.8016, 0.9165], ["O", 0.7091, 0.2705, 0.7829], ["Ta", 0.8394, 0.4287, 0.814], ["O", 0.148, 0.8451, 0.6656], ["O", 0.1627, 0.5339, 0.8331], ["Ta", 0.1143, 0.6053, 0.8698], ["O", 0.2183, 0.2692, 0.7213], ["Ta", 0.2847, 0.4848, 0.8152], ["Ta", 0.9952, 0.8334, 0.6897], ["O", 0.4942, 0.9677, 0.9581], ["La", 0.0136, 0.7114, 0.7595], ["O", 0.9629, 0.5057, 0.9585], ["La", 0.2653, 0.7593, 0.6952], ["Ta", 0.1718, 0.1664, 0.9415], ["O", 0.8771, 0.0527, 0.8629], ["O", 0.9959, 0.0678, 0.7568], ["Ta", 0.6331, 0.6024, 0.7872], ["O", 0.7969, 0.9943, 0.7954], ["O", 0.8917, 0.2875, 0.8223], ["Ta", 0.3494, 0.3133, 0.6879], ["O", 0.6077, 0.7575, 0.7664], ["O", 0.769, 0.0126, 0.7275], ["O", 0.3628, 0.9456, 0.8985], ["O", 0.2729, 0.3579, 0.8484], ["O", 0.4854, 0.9823, 0.6697], ["O", 0.2932, 0.6757, 0.9591], ["O", 0.1573, 0.9034, 0.7937], ["Ta", 0.8159, 0.9025, 0.754], ["O", 0.7655, 0.4474, 0.733], ["Ta", 0.8128, 0.4943, 0.9372], ["Ta", 0.2192, 0.9308, 0.8322], ["O", 0.6249, 0.1499, 0.7219], ["Ta", 0.2943, 0.8267, 0.9331], ["Ta", 0.5532, 0.1334, 0.8105], ["O", 0.7975, 0.796, 0.8417], ["Ta", 0.4706, 0.8825, 0.8728], ["O", 0.3607, 0.6404, 0.7887], ["O", 0.0121, 0.0287, 0.9604], ["O", 0.7834, 0.113, 0.958], ["O", 0.2596, 0.7554, 0.7518], ["O", 0.6581, 0.865, 0.6702], ["O", 0.3283, 0.164, 0.6662], ["La", 0.9991, 0.1848, 0.6982], ["O", 0.089, 0.779, 0.8571], ["O", 0.4956, 0.8509, 0.7222], ["O", 0.4974, 0.5439, 0.8191], ["O", 0.1342, 0.6955, 0.9109], ["La", 0.6332, 0.4905, 0.8641], ["O", 0.5356, 0.5811, 0.9017], ["O", 0.1772, 0.3431, 0.7896], ["Ta", 0.8812, 0.4514, 0.6972], ["O", 0.6439, 0.8128, 0.9628], ["O", 0.7976, 0.6529, 0.9605], ["O", 0.0211, 0.4978, 0.6677]]}, "structure_after_r2scan": {"lattice_angstrom": [[9.567, 5.524, 0.0], [-9.567, 5.524, 0.0], [0.0, 0.0, 44.739]], "sites_fractional": [["Ga", 0.0065, 0.5014, 0.6262], ["Ga", 0.1661, 0.8329, 0.6241], ["Ga", 0.0026, 0.9984, 0.6263], ["Ga", 0.1727, 0.3326, 0.6261], ["Ga", 0.3366, 0.6641, 0.6272], ["Ga", 0.3366, 0.1646, 0.6247], ["Ga", 0.5021, 0.4995, 0.6279], ["Ga", 0.6663, 0.8338, 0.6286], ["Ga", 0.4989, 0.9968, 0.6273], ["Ga", 0.6772, 0.3379, 0.6299], ["Ga", 0.8359, 0.6665, 0.6265], ["Ga", 0.8304, 0.1635, 0.628], ["N", 0.1706, 0.6676, 0.6119], ["N", 0.336, 0.9985, 0.612], ["N", 0.1682, 0.1636, 0.6118], ["N", 0.337, 0.4981, 0.6121], ["N", 0.5026, 0.8336, 0.6125], ["N", 0.5084, 0.3347, 0.6136], ["N", 0.6675, 0.6675, 0.6142], ["N", 0.835, 0.9994, 0.6136], ["N", 0.6664, 0.1669, 0.614], ["N", 0.8384, 0.5014, 0.6126], ["N", 0.9995, 0.8332, 0.6112], ["N", 0.001, 0.3288, 0.6137], ["Ga", 0.1674, 0.6666, 0.5688], ["Ga", 0.3343, 0.9999, 0.5686], ["Ga", 0.1664, 0.1661, 0.5687], ["Ga", 0.3341, 0.5001, 0.569], ["Ga", 0.5004, 0.8334, 0.5694], ["Ga", 0.5024, 0.3344, 0.5698], ["Ga", 0.6665, 0.6671, 0.5699], ["Ga", 0.8332, 0.9998, 0.5697], ["Ga", 0.6664, 0.1671, 0.5699], ["Ga", 0.8336, 0.4999, 0.5693], ["Ga", 0.9995, 0.8334, 0.5684], ["Ga", 0.9999, 0.3322, 0.5696], ["N", 0.0, 0.5, 0.5548], ["N", 0.1667, 0.8333, 0.5548], ["N", 0.0, 0.0, 0.5548], ["N", 0.1667, 0.3333, 0.5548], ["N", 0.3333, 0.6667, 0.5548], ["N", 0.3333, 0.1667, 0.5548], ["N", 0.5, 0.5, 0.5548], ["N", 0.6667, 0.8333, 0.5548], ["N", 0.5, 0.0, 0.5548], ["N", 0.6667, 0.3333, 0.5548], ["N", 0.8333, 0.6667, 0.5548], ["N", 0.8333, 0.1667, 0.5548], ["Ga", 0.0, 0.5, 0.511], ["Ga", 0.1667, 0.8333, 0.511], ["Ga", 0.0, 0.0, 0.511], ["Ga", 0.1667, 0.3333, 0.511], ["Ga", 0.3333, 0.6667, 0.511], ["Ga", 0.3333, 0.1667, 0.511], ["Ga", 0.5, 0.5, 0.511], ["Ga", 0.6667, 0.8333, 0.511], ["Ga", 0.5, 0.0, 0.511], ["Ga", 0.6667, 0.3333, 0.511], ["Ga", 0.8333, 0.6667, 0.511], ["Ga", 0.8333, 0.1667, 0.511], ["N", 0.1667, 0.6667, 0.4967], ["N", 0.3333, 1.0, 0.4967], ["N", 0.1667, 0.1667, 0.4967], ["N", 0.3333, 0.5, 0.4967], ["N", 0.5, 0.8333, 0.4967], ["N", 0.5, 0.3333, 0.4967], ["N", 0.6667, 0.6667, 0.4967], ["N", 0.8333, 1.0, 0.4967], ["N", 0.6667, 0.1667, 0.4967], ["N", 0.8333, 0.5, 0.4967], ["N", 0.0, 0.8333, 0.4967], ["N", 1.0, 0.3333, 0.4967], ["Ga", 0.1667, 0.6667, 0.453], ["Ga", 0.3333, 1.0, 0.453], ["Ga", 0.1667, 0.1667, 0.453], ["Ga", 0.3333, 0.5, 0.453], ["Ga", 0.5, 0.8333, 0.453], ["Ga", 0.5, 0.3333, 0.453], ["Ga", 0.6667, 0.6667, 0.453], ["Ga", 0.8333, 1.0, 0.453], ["Ga", 0.6667, 0.1667, 0.453], ["Ga", 0.8333, 0.5, 0.453], ["Ga", 0.0, 0.8333, 0.453], ["Ga", 1.0, 0.3333, 0.453], ["N", 0.0, 0.5, 0.4387], ["N", 0.1667, 0.8333, 0.4387], ["N", 0.0, 0.0, 0.4387], ["N", 0.1667, 0.3333, 0.4387], ["N", 0.3333, 0.6667, 0.4387], ["N", 0.3333, 0.1667, 0.4387], ["N", 0.5, 0.5, 0.4387], ["N", 0.6667, 0.8333, 0.4387], ["N", 0.5, 0.0, 0.4387], ["N", 0.6667, 0.3333, 0.4387], ["N", 0.8333, 0.6667, 0.4387], ["N", 0.8333, 0.1667, 0.4387], ["Ga", 0.0, 0.5, 0.3949], ["Ga", 0.1667, 0.8333, 0.3949], ["Ga", 0.0, 0.0, 0.3949], ["Ga", 0.1667, 0.3333, 0.3949], ["Ga", 0.3333, 0.6667, 0.3949], ["Ga", 0.3333, 0.1667, 0.3949], ["Ga", 0.5, 0.5, 0.3949], ["Ga", 0.6667, 0.8333, 0.3949], ["Ga", 0.5, 0.0, 0.3949], ["Ga", 0.6667, 0.3333, 0.3949], ["Ga", 0.8333, 0.6667, 0.3949], ["Ga", 0.8333, 0.1667, 0.3949], ["N", 0.1667, 0.6667, 0.3806], ["N", 0.3333, 1.0, 0.3806], ["N", 0.1667, 0.1667, 0.3806], ["N", 0.3333, 0.5, 0.3806], ["N", 0.5, 0.8333, 0.3806], ["N", 0.5, 0.3333, 0.3806], ["N", 0.6667, 0.6667, 0.3806], ["N", 0.8333, 1.0, 0.3806], ["N", 0.6667, 0.1667, 0.3806], ["N", 0.8333, 0.5, 0.3806], ["N", 0.0, 0.8333, 0.3806], ["N", 1.0, 0.3333, 0.3806], ["H", 0.3333, 1.0, 0.3578], ["H", 0.1667, 0.1667, 0.3578], ["H", 0.3333, 0.5, 0.3578], ["H", 0.5, 0.8333, 0.3578], ["H", 0.6667, 0.6667, 0.3578], ["H", 0.6667, 0.1667, 0.3578], ["H", 0.8333, 0.5, 0.3578], ["H", 0.0, 0.8333, 0.3578], ["H", 1.0, 0.3333, 0.3578], ["Ga", 0.9959, 0.5015, 0.9992], ["Ga", 0.1663, 0.8367, 0.9999], ["Ga", 0.9969, 0.001, 0.001], ["Ga", 0.1648, 0.3344, 0.0004], ["Ga", 0.3288, 0.669, 0.9999], ["Ga", 0.3337, 0.1687, 0.002], ["Ga", 0.4978, 0.5051, 0.9985], ["Ga", 0.6617, 0.8299, 0.0034], ["Ga", 0.4983, 0.9988, 0.9989], ["Ga", 0.6634, 0.3355, 0.0007], ["Ga", 0.8273, 0.6653, 0.0017], ["Ga", 0.8274, 0.1623, 0.998], ["N", 0.1611, 0.6673, 0.0143], ["N", 0.3349, 0.002, 0.0145], ["N", 0.1649, 0.1676, 0.0154], ["N", 0.3305, 0.5026, 0.0139], ["N", 0.4955, 0.8334, 0.0151], ["N", 0.4984, 0.3386, 0.0141], ["N", 0.6631, 0.6651, 0.016], ["N", 0.8304, 0.0, 0.0147], ["N", 0.6638, 0.1671, 0.0132], ["N", 0.831, 0.5005, 0.0151], ["N", 0.9975, 0.8334, 0.0136], ["N", 0.9942, 0.3317, 0.0124], ["Ga", 0.1658, 0.6666, 0.0578], ["Ga", 0.3342, 0.0002, 0.058], ["Ga", 0.1666, 0.1671, 0.0584], ["Ga", 0.3335, 0.5007, 0.0576], ["Ga", 0.4986, 0.8333, 0.0583], ["Ga", 0.5001, 0.3349, 0.0579], ["Ga", 0.6659, 0.6657, 0.0588], ["Ga", 0.8334, 0.0007, 0.0582], ["Ga", 0.6662, 0.1664, 0.0574], ["Ga", 0.8335, 0.5001, 0.0583], ["Ga", 1.0, 0.8334, 0.0578], ["Ga", 0.9989, 0.3329, 0.0571], ["N", 0.0, 0.5, 0.0724], ["N", 0.1667, 0.8333, 0.0724], ["N", 0.0, 0.0, 0.0724], ["N", 0.1667, 0.3333, 0.0724], ["N", 0.3333, 0.6667, 0.0724], ["N", 0.3333, 0.1667, 0.0724], ["N", 0.5, 0.5, 0.0724], ["N", 0.6667, 0.8333, 0.0724], ["N", 0.5, 0.0, 0.0724], ["N", 0.6667, 0.3333, 0.0724], ["N", 0.8333, 0.6667, 0.0724], ["N", 0.8333, 0.1667, 0.0724], ["Ga", 0.0, 0.5, 0.1161], ["Ga", 0.1667, 0.8333, 0.1161], ["Ga", 0.0, 0.0, 0.1161], ["Ga", 0.1667, 0.3333, 0.1161], ["Ga", 0.3333, 0.6667, 0.1161], ["Ga", 0.3333, 0.1667, 0.1161], ["Ga", 0.5, 0.5, 0.1161], ["Ga", 0.6667, 0.8333, 0.1161], ["Ga", 0.5, 0.0, 0.1161], ["Ga", 0.6667, 0.3333, 0.1161], ["Ga", 0.8333, 0.6667, 0.1161], ["Ga", 0.8333, 0.1667, 0.1161], ["N", 0.1667, 0.6667, 0.1304], ["N", 0.3333, 1.0, 0.1304], ["N", 0.1667, 0.1667, 0.1304], ["N", 0.3333, 0.5, 0.1304], ["N", 0.5, 0.8333, 0.1304], ["N", 0.5, 0.3333, 0.1304], ["N", 0.6667, 0.6667, 0.1304], ["N", 0.8333, 1.0, 0.1304], ["N", 0.6667, 0.1667, 0.1304], ["N", 0.8333, 0.5, 0.1304], ["N", 0.0, 0.8333, 0.1304], ["N", 1.0, 0.3333, 0.1304], ["Ga", 0.1667, 0.6667, 0.1742], ["Ga", 0.3333, 1.0, 0.1742], ["Ga", 0.1667, 0.1667, 0.1742], ["Ga", 0.3333, 0.5, 0.1742], ["Ga", 0.5, 0.8333, 0.1742], ["Ga", 0.5, 0.3333, 0.1742], ["Ga", 0.6667, 0.6667, 0.1742], ["Ga", 0.8333, 1.0, 0.1742], ["Ga", 0.6667, 0.1667, 0.1742], ["Ga", 0.8333, 0.5, 0.1742], ["Ga", 0.0, 0.8333, 0.1742], ["Ga", 1.0, 0.3333, 0.1742], ["N", 0.0, 0.5, 0.1885], ["N", 0.1667, 0.8333, 0.1885], ["N", 0.0, 0.0, 0.1885], ["N", 0.1667, 0.3333, 0.1885], ["N", 0.3333, 0.6667, 0.1885], ["N", 0.3333, 0.1667, 0.1885], ["N", 0.5, 0.5, 0.1885], ["N", 0.6667, 0.8333, 0.1885], ["N", 0.5, 0.0, 0.1885], ["N", 0.6667, 0.3333, 0.1885], ["N", 0.8333, 0.6667, 0.1885], ["N", 0.8333, 0.1667, 0.1885], ["Ga", 0.0, 0.5, 0.2322], ["Ga", 0.1667, 0.8333, 0.2322], ["Ga", 0.0, 0.0, 0.2322], ["Ga", 0.1667, 0.3333, 0.2322], ["Ga", 0.3333, 0.6667, 0.2322], ["Ga", 0.3333, 0.1667, 0.2322], ["Ga", 0.5, 0.5, 0.2322], ["Ga", 0.6667, 0.8333, 0.2322], ["Ga", 0.5, 0.0, 0.2322], ["Ga", 0.6667, 0.3333, 0.2322], ["Ga", 0.8333, 0.6667, 0.2322], ["Ga", 0.8333, 0.1667, 0.2322], ["N", 0.1667, 0.6667, 0.2465], ["N", 0.3333, 1.0, 0.2465], ["N", 0.1667, 0.1667, 0.2465], ["N", 0.3333, 0.5, 0.2465], ["N", 0.5, 0.8333, 0.2465], ["N", 0.5, 0.3333, 0.2465], ["N", 0.6667, 0.6667, 0.2465], ["N", 0.8333, 1.0, 0.2465], ["N", 0.6667, 0.1667, 0.2465], ["N", 0.8333, 0.5, 0.2465], ["N", 0.0, 0.8333, 0.2465], ["N", 1.0, 0.3333, 0.2465], ["H", 0.3333, 1.0, 0.2693], ["H", 0.1667, 0.1667, 0.2693], ["H", 0.3333, 0.5, 0.2693], ["H", 0.5, 0.8333, 0.2693], ["H", 0.6667, 0.6667, 0.2693], ["H", 0.6667, 0.1667, 0.2693], ["H", 0.8333, 0.5, 0.2693], ["H", 0.0, 0.8333, 0.2693], ["H", 1.0, 0.3333, 0.2693], ["O", 0.9766, 0.5006, 0.7829], ["Ta", 0.608, 0.2773, 0.7416], ["Ta", 0.6558, 0.9588, 0.9352], ["O", 0.9274, 0.509, 0.8511], ["La", 0.9553, 0.2537, 0.7739], ["La", 0.3052, 0.5305, 0.9199], ["O", 0.1964, 0.8652, 0.9592], ["La", 0.2452, 0.118, 0.7553], ["O", 0.0716, 0.4353, 0.8884], ["O", 0.5203, 0.9581, 0.7855], ["O", 0.4509, 0.2716, 0.8795], ["Ta", 0.6424, 0.9911, 0.6925], ["O", 0.1537, 0.0556, 0.9057], ["O", 0.5884, 0.8048, 0.8555], ["O", 0.7738, 0.3873, 0.9024], ["O", 0.0025, 0.9858, 0.6687], ["O", 0.3675, 0.8758, 0.838], ["O", 0.6522, 0.035, 0.8972], ["O", 0.3378, 0.6584, 0.6668], ["O", 0.0053, 0.6498, 0.7089], ["Ta", 0.7593, 0.9365, 0.8351], ["O", 0.3262, 0.1751, 0.9607], ["O", 0.7936, 0.6305, 0.9072], ["O", 0.1947, 0.312, 0.6665], ["O", 0.7497, 0.5355, 0.8114], ["O", 0.7352, 0.3657, 0.67], ["O", 0.4895, 0.4753, 0.6692], ["O", 0.5069, 0.5403, 0.958], ["O", 0.5742, 0.4581, 0.7628], ["La", 0.8355, 0.2474, 0.8729], ["O", 0.1414, 0.9191, 0.7236], ["O", 0.4587, 0.2675, 0.7188], ["La", 0.9524, 0.8706, 0.8825], ["O", 0.6379, 0.0418, 0.8388], ["O", 0.6706, 0.3568, 0.9597], ["O", 0.9504, 0.3446, 0.7199], ["O", 0.3982, 0.1153, 0.8267], ["O", 0.1557, 0.0402, 0.8495], ["Ta", 0.269, 0.212, 0.8734], ["O", 0.8585, 0.6845, 0.6671], ["Ta", 0.6635, 0.6731, 0.9323], ["O", 0.6672, 0.2904, 0.8375], ["O", 0.8385, 0.7547, 0.7769], ["O", 0.8048, 0.1418, 0.6701], ["O", 0.3275, 0.678, 0.8727], ["O", 0.4687, 0.1612, 0.7726], ["O", 0.1731, 0.3266, 0.9592], ["O", 0.7563, 0.8609, 0.9146], ["O", 0.2311, 0.2994, 0.9066], ["O", 0.8711, 0.8227, 0.7213], ["Ta", 0.4477, 0.7971, 0.7629], ["O", 0.475, 0.798, 0.916], ["O", 0.7163, 0.268, 0.7824], ["Ta", 0.8467, 0.4261, 0.8135], ["O", 0.1538, 0.845, 0.665], ["O", 0.1731, 0.5311, 0.831], ["Ta", 0.1264, 0.6, 0.8679], ["O", 0.227, 0.2685, 0.7213], ["Ta", 0.2969, 0.4795, 0.8145], ["Ta", 0.0002, 0.8306, 0.6895], ["O", 0.4986, 0.9665, 0.9575], ["La", 0.0214, 0.7095, 0.7592], ["O", 0.9673, 0.5035, 0.9581], ["La", 0.2742, 0.7663, 0.6959], ["Ta", 0.1753, 0.1648, 0.9417], ["O", 0.891, 0.0536, 0.8624], ["O", 0.0048, 0.0684, 0.755], ["Ta", 0.6443, 0.6025, 0.7875], ["O", 0.81, 0.9949, 0.7944], ["O", 0.9001, 0.284, 0.8216], ["Ta", 0.3564, 0.3133, 0.6878], ["O", 0.6181, 0.7563, 0.7657], ["O", 0.7757, 0.0083, 0.7264], ["O", 0.3692, 0.9409, 0.898], ["O", 0.2784, 0.3497, 0.8478], ["O", 0.4932, 0.9834, 0.6693], ["O", 0.3034, 0.6759, 0.9594], ["O", 0.1646, 0.8998, 0.7936], ["Ta", 0.8239, 0.9016, 0.7538], ["O", 0.7744, 0.4468, 0.7323], ["Ta", 0.8154, 0.4897, 0.9373], ["Ta", 0.2286, 0.9281, 0.832], ["O", 0.6341, 0.1506, 0.7206], ["Ta", 0.3044, 0.8271, 0.9331], ["Ta", 0.5606, 0.1291, 0.8097], ["O", 0.8085, 0.7974, 0.8403], ["Ta", 0.48, 0.8774, 0.8723], ["O", 0.3699, 0.6301, 0.7866], ["O", 0.014, 0.0256, 0.96], ["O", 0.7878, 0.1119, 0.9575], ["O", 0.2672, 0.7516, 0.7516], ["O", 0.6623, 0.8633, 0.6694], ["O", 0.3352, 0.1646, 0.6657], ["La", 0.0059, 0.1782, 0.699], ["O", 0.1013, 0.7733, 0.857], ["O", 0.5029, 0.8492, 0.7218], ["O", 0.5069, 0.5406, 0.8192], ["O", 0.156, 0.683, 0.9102], ["La", 0.6405, 0.4838, 0.8643], ["O", 0.5389, 0.5767, 0.9011], ["O", 0.1938, 0.3364, 0.7886], ["Ta", 0.8882, 0.4489, 0.6968], ["O", 0.6493, 0.8111, 0.9625], ["O", 0.7973, 0.6455, 0.9603], ["O", 0.0253, 0.4986, 0.6667]]}, "definitions": "The barrier for holes is the channel's valence edge less the insulator's, and that for electrons is the insulator's conduction edge less the channel's. By our own rule, the glass's valence edge passes over one filled level for every 20 anions, which in oxides usually puts it 0.2 to 0.7 eV under the highest, and with nitrogen can put it further. Its conduction edge passes over up to as many empty levels that are spread over fewer than ten atoms.", "run_times": ["r²SCAN and HSE06 on the channel's crystal (4 atoms): 11 s on 16 vCPUs (Intel Xeon).", "melt, quench and vibrations of the glass with PET-MAD, 6 runs (96 atoms): 793 to 2,011 s each on 4 vCPUs (AMD EPYC, Intel Xeon).", "r²SCAN relaxation of the glass in the DFT code, 6 runs (96 atoms): 142 to 574 s each on 16 vCPUs (AMD EPYC, Intel Xeon).", "levels of the glass in the DFT code, once with HSE06 and twice with dielectric-dependent PBE0, 6 runs (96 atoms): 222 to 411 s each on 16 vCPUs (AMD EPYC, Intel Xeon).", "melt and quench of the insulator on the channel with PET-MAD, 10 runs (273 atoms): 825 to 3,302 s each on 16 vCPUs (AMD EPYC, Intel Xeon).", "r²SCAN relaxation of the stack in the DFT code, 10 runs (363 atoms): 360 to 1,024 s each on 16 vCPUs (AMD EPYC, Intel Xeon)."]}